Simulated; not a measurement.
{"formula": "CoPuF6", "space_group": "R-3", "property": "magnetic ground state among collinear orders", "method": {"name": "r²SCAN+U (U = 2.3 eV on Co)", "program": "dft", "known_error": "On oxides and halides with a U in our tests, it told rightly whether a magnet has a net moment or is an antiferromagnet in 158 of 184, missed measured ordered moments by 0.3 μB on average, and gave an order to 10 of 11 that really have none."}, "notes": ["The moments are spins alone, and a site's is that within a sphere whose radius is about 0.4 of its atom's shortest bond.", "The values with spin–orbit coupling rest on a further run, with no atom moved and the spins started along c. All the others leave it out. A small change in an actinide's spin doesn't show that the coupling matters little.", "A partly filled 5f shell has several states in r²SCAN, and a calculation can end in one that is up to 0.1 eV per atom above the lowest, with another gap and another ranking of the magnetic orders.", "The moments on plutonium are the spins alone, without the orbital moment, which opposes the spin and is usually as large or larger. The real moments on plutonium, and their order, may be quite different, or they may vanish.", "r²SCAN puts the filled 5f levels of plutonium too high and the empty ones too low, so the real gap may be much wider than r²SCAN's, as it was by 1.5 to 2 eV in our tests of three dioxides."], "caution": "Some of these results are doubtful; see the notes after them.", "structure": {"cell": {"a": 5.311, "c": 15.041}, "sites": [["Co", "3a", 0, 0, 0], ["Pu", "3b", 0, 0, 0.5], ["F", "18f", 0.0097, 0.3744, 0.7459]], "relaxed_in": "r²SCAN+U (U = 2.3 eV on Co)", "starting_structure": "a calculated one from the Alexandria database"}, "values": {"magnetic_order": "ferrimagnetic", "kind_of_order_is_decided_in_this_method": true, "net_moment_μB_per_formula_unit": 1.0, "magnetisation_T": 0.095, "site_moments_μB": {"Co": -2.66, "Pu": 3.51}, "with_spin_orbit": {"sizes_of_spin_moments_μB": {"Co": 2.65, "Pu": 3.34}, "net_spin_moment_μB_per_formula_unit": 0.84}, "without_it_on_the_same_k_points": {"sizes_of_spin_moments_μB": {"Co": 2.66, "Pu": 3.51}, "net_spin_moment_μB_per_formula_unit": 1.0}, "list_of_orders": [{"order": "the ground state's order (spins opposed in all of the Co–Pu pairs at 3.96 Å, none of the Co–Co pairs at 5.31 Å and none of the Pu–Pu pairs at 5.31 Å)", "energy_meV_per_magnetic_atom": -8.2}, {"order": "spins opposed in 2/3 of the Co–Pu pairs at 3.96 Å, 2/3 of the Co–Co pairs at 5.31 Å and 2/3 of the Pu–Pu pairs at 5.31 Å", "energy_meV_per_magnetic_atom": -5.1}, {"order": "spins opposed in half of the Co–Pu pairs at 3.96 Å, none of the Co–Co pairs at 5.31 Å and 2/3 of the Pu–Pu pairs at 5.31 Å", "energy_meV_per_magnetic_atom": -3.3}, {"order": "parallel spins", "energy_meV_per_magnetic_atom": 0}]}, "ground_state": {"method": "r²SCAN+U", "program": "dft", "energy_above_hull_meV_per_atom": 59}, "notes_on_the_results": {"notes": ["By their coarse meshes of k-points, the list's energies can be several meV off.", "Spins are opposed in all of the Co–Pu pairs at 3.96 Å and in none of the Co–Co pairs at 5.31 Å. The pairs that F bridges at over 140° are Co–F–Pu at 3.96 Å (141°), all opposed.", "This is the lowest state found from seven collinear starts. The list's distances and energies, per Co or Pu atom, are from rougher runs with fewer k-points, on the structure relaxed from parallel spins. With the full k-points, and relaxed only where that promised a gain, this state lies 8.1 meV per Co or Pu atom below parallel spins. Relaxing this order promised next to no gain, so its structure is the one to which the parallel start relaxed. The list leaves out further states, from −3.3 up.", "The electrons with a U may settle in several states, and this is the lowest that a search found in this cell."]}}